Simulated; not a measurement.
{"formula": "Cs3AlAs2", "space_group": "P2_1/c", "property": "effective masses", "method": {"name": "r²SCAN+rVV10 without spin–orbit coupling or phonons, as the bare bands' conductivity masses, averaged over each edge's carriers at 300 K", "program": "The DFT code and BoltzTraP2 26.3.1", "known_error": "We have no test on bands as narrow as its holes', whose masses depend strongly on the functional, and whose real carriers often hop as small polarons, while in our tests the electrons' masses of 12 semiconductors were 8% off HSE06's."}, "notes": ["A carrier's mass is the harmonic mean over directions.", "The distance to the next band is the least at one k-point, among the states within 0.1 eV of the edge.", "A density-of-states mass gives the effective density of states at 300 K, and can lie under the conductivity mass where a band isn't parabolic.", "Values are capped at 50 mₑ. A heavier mass is only rough, and the interpolation's noise can make it far too light.", "Coordinates of k are in the reciprocal axes of the conventional cell.", "The remaining notes are on the crystal's structure and ground state.", "The gap in r²SCAN+rVV10 is typically 20 to 30% too narrow, by our tests."], "caution": "The crystal's structure or ground state is in some doubt; see the notes after the results.", "values": {"electron_mass_mₑ": 0.32, "electron_masses_by_direction_mₑ": {"along b": 0.28, "at 5° from the normal to the ab plane": 0.3, "at 5° from a": 0.41}, "electron_density_of_states_mass_mₑ": 0.31, "effective_density_of_conduction_states_at_300_K_per_cm3": 4.3e+18, "conduction_bottom_at": "Γ", "distance_to_the_next_conduction_band_eV": 0.41, "hole_mass_mₑ": 7.2, "hole_masses_by_direction_mₑ": {"along c": 4.7, "along b": 5.3, "normal to the bc plane": "over 50"}, "hole_density_of_states_mass_mₑ": 5.9, "effective_density_of_valence_states_at_300_K_per_cm3": 3.6e+20, "valence_top_at": "zone-boundary point k = (0.5, 0, 0)", "distance_to_the_next_valence_band_eV": 0.0}, "structure": {"cell": {"a": 11.341, "b": 8.787, "c": 19.31, "beta": 99.02}, "sites": [["Cs", "4e", 0.0818, 0.0478, 0.2465], ["Cs", "4e", 0.1535, 0.5163, 0.9689], ["Cs", "4e", 0.2647, 0.0794, 0.9231], ["Cs", "4e", 0.2924, 0.1226, 0.6621], ["Cs", "4e", 0.3581, 0.7364, 0.2889], ["Cs", "4e", 0.3774, 0.565, 0.6138], ["Al", "4e", 0.0451, 0.6145, 0.5539], ["Al", "4e", 0.4641, 0.0535, 0.4269], ["As", "4e", 0.0498, 0.1611, 0.0661], ["As", "4e", 0.1072, 0.7046, 0.14], ["As", "4e", 0.4016, 0.1399, 0.3118], ["As", "4e", 0.491, 0.71, 0.9681]], "relaxed_in": "r²SCAN+rVV10", "starting_structure": "a measured one from the Crystallography Open Database"}, "ground_state": {"method": "r²SCAN+rVV10", "program": "dft", "energy_above_hull_meV_per_atom": 3, "magnetic_order": "none"}, "notes_on_the_results": {"notes": ["Holes, whose edge lies at the zone-boundary point k = (0.5, 0, 0): 4.69 mₑ along c, 5.30 along b and 69 normal to the bc plane, with a harmonic mean of 7.21. Their density-of-states mass, with all bands and valleys, is 5.89 mₑ. At the edge's own wavevector, the next band lies 0.11 eV lower. Among the states within 0.1 eV of the edge, that vertical distance falls to zero.", "The remaining notes are on the crystal's structure and ground state.", "Learned potentials relaxed some other structures of this formula and put them higher, and DFT didn't calculate them, so one may still be lower."]}, "run_times": {"this_property": ["r²SCAN+rVV10 single point with band energies, 7 runs (48 atoms, 9 k-points): from 11 s (bands at 1 k-point) to 20 min (bands at 320 k-points) on 16 vCPUs, summing to 34 min.", "BoltzTraP2, band interpolation and Boltzmann transport (48 atoms, 12 bands, 243 irreducible k-points): 6 s on 4 vCPUs (Intel Xeon).", "Together these used 9.0 vCPU-hours."]}}